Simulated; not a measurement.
{"formula": "SrRh2GeP", "space_group": "I4mm", "property": "Bader charges", "method": {"name": "r²SCAN, with Bader's analysis of the density", "program": "our DFT code", "known_error": "In our tests on over 100 crystals, our DFT code's and VASP's mean charges of an element differed by 0.01 e in the median, and by about 0.3 e at most, in perchlorates, where our DFT code's match a calculation with all the electrons."}, "notes": ["A Bader charge is not an oxidation state: in a salt it's usually smaller, and in an alloy it also counts how the atoms share the space.", "Our own script averages the atoms' charges, and gives any maximum of the density on a bond between two like atoms of a non-metal or metalloid to those atoms.", "Electrons between the atoms, as in an electride, count as an atom's unless the density has a maximum there."], "structure": {"cell": {"a": 4.009, "c": 11.915}, "sites": [["Sr", "2a", 0, 0, 0], ["Rh", "4b", 0, 0.5, 0.2364], ["Ge", "2a", 0, 0, 0.3555], ["P", "2a", 0, 0, 0.6382]], "relaxed_in": "r²SCAN", "starting_structure": "a calculated one from the Open Quantum Materials Database"}, "values": {"mean_charges_e": {"Sr": 1.43, "Rh": -0.4, "Ge": -0.17, "P": -0.47}, "mean_basin_volumes_Å3": {"Sr": 18.8, "Rh": 18.2, "Ge": 21.1, "P": 19.4}}, "ground_state": {"method": "r²SCAN", "program": "our DFT code", "energy_above_hull_meV_per_atom": 19, "magnetic_order": "none"}, "run_times": {"this_property": ["Our DFT code, r²SCAN single point with Bader charges (5 atoms, 864 k-points): 21 s on 4 vCPUs (AMD EPYC)."]}}